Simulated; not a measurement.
{"series": "Loss of NMe2 from Ti(NMe2)2Z2 as a radical, in the gas", "what_changes": "the ligand Z, which stays", "about": "These values are gathered from the members' own records, and the series may have further members that aren't given here. A pair of members is compared in the methods that have both. The methods disagree on it if two put it in opposite orders, each by more than any stated margin, and it's otherwise too close to tell if one is within that margin. Signs are counted likewise. A percentage is null where the mean size is within the margin. Agreement between methods doesn't show that they're right.", "quantities": [{"quantity": "the reaction's enthalpy at 298 K, in kJ/mol", "methods_and_checks": ["Single points, in Gaussian bases, on PBE0-D3(BJ) structures, with shared vibrational and spin–orbit terms. CCSD(T) is in a triple-zeta basis, with MP2's correction to quadruple zeta. A member may never have been made. The check that follows covers only the members that are marked as within it. On 30 measured transition metals' bond enthalpies (nearly all to F, Cl or methyl, and none of them to Zr or Hf), ωB97M-V is off by a mean of 18 kJ/mol (4.8%), and passes the marks that were set beforehand."], "members": [{"member": "TiCp2(NMe2)2 (Z = Cp)", "ωB97M-V": 156.8, "PBE0-D3(BJ)": 161.3, "r²SCAN-D4": 178.0, "ωB97M(2)": 198.4}, {"member": "TiCl2(NMe2)2 (Z = Cl)", "note": "ωB97M-V's reaction energy is 40 kJ/mol below CCSD(T)'s 342 (both electronic), so the main value is unsure.", "ωB97M-V": 290.4, "PBE0-D3(BJ)": 296.0, "r²SCAN-D4": 311.8, "ωB97M(2)": 323.9, "CCSD(T)": 330.7}, {"member": "Ti(NH2)2(NMe2)2 (Z = NH2, amido)", "note": "ωB97M-V's reaction energy is 34 kJ/mol below CCSD(T)'s 348 (both electronic), so the main value is unsure.", "ωB97M-V": 302.5, "PBE0-D3(BJ)": 303.0, "r²SCAN-D4": 313.3, "ωB97M(2)": 327.6, "CCSD(T)": 336.4}, {"member": "Ti(NMe2)2(OH)2 (Z = OH, hydroxo)", "note": "ωB97M-V's reaction energy is 31 kJ/mol below CCSD(T)'s 326 (both electronic), so the main value is unsure.", "ωB97M-V": 284.0, "PBE0-D3(BJ)": 287.4, "r²SCAN-D4": 300.0, "ωB97M(2)": 306.7, "CCSD(T)": 315.1}, {"member": "Ti(NMe2)2(OiPr)2 (Z = OiPr, isopropoxo)", "note": "ωB97M-V's reaction energy is 29 kJ/mol below CCSD(T)'s 331 (both electronic), so the main value is unsure.", "ωB97M-V": 291.3, "PBE0-D3(BJ)": 292.2, "r²SCAN-D4": 302.1, "ωB97M(2)": 312.4, "CCSD(T)": 320.6}], "agreement": {"margin": 4.0, "all methods": {"on_each_member's_sign": {"agree": 5, "disagree": 0}, "on_each_pair's_order": {"agree": 7, "disagree": 0, "too_close_to_tell": 3}}, "PBE0-D3(BJ) against ωB97M-V": {"on_each_member's_sign": {"agree": 5, "disagree": 0}, "on_each_pair's_order": {"agree": 9, "disagree": 0, "too_close_to_tell": 1}, "mean_difference": 2.98, "mean_absolute_difference_as_percent_of_the_mean_size": 1.1, "mean_absolute_difference_in_changes_between_members_as_percent_of_their_mean_size": 4.6}, "r²SCAN-D4 against ωB97M-V": {"on_each_member's_sign": {"agree": 5, "disagree": 0}, "on_each_pair's_order": {"agree": 7, "disagree": 0, "too_close_to_tell": 3}, "mean_difference": 16.0, "mean_absolute_difference_as_percent_of_the_mean_size": 6.1, "mean_absolute_difference_in_changes_between_members_as_percent_of_their_mean_size": 10.6}, "ωB97M(2) against ωB97M-V": {"on_each_member's_sign": {"agree": 5, "disagree": 0}, "on_each_pair's_order": {"agree": 8, "disagree": 0, "too_close_to_tell": 2}, "mean_difference": 28.8, "mean_absolute_difference_as_percent_of_the_mean_size": 10.9, "mean_absolute_difference_in_changes_between_members_as_percent_of_their_mean_size": 17.3}, "CCSD(T) against ωB97M-V": {"on_each_member's_sign": {"agree": 4, "disagree": 0}, "on_each_pair's_order": {"agree": 5, "disagree": 0, "too_close_to_tell": 1}, "mean_difference": 33.7, "mean_absolute_difference_as_percent_of_the_mean_size": 11.5, "mean_absolute_difference_in_changes_between_members_as_percent_of_their_mean_size": 63.5}}}, {"quantity": "the length of the bond that breaks, in Å", "methods_and_checks": ["Relaxed in PBE0-D3(BJ), in the DFT code. On 33 measured gas-phase bond lengths, PBE0-D3(BJ) is off by a mean of 0.009 Å (0.5%), and passes the marks that were set beforehand."], "members": [{"member": "TiCp2(NMe2)2 (Z = Cp)", "PBE0-D3(BJ)": 1.97}, {"member": "TiCl2(NMe2)2 (Z = Cl)", "PBE0-D3(BJ)": 1.851}, {"member": "Ti(NH2)2(NMe2)2 (Z = NH2, amido)", "PBE0-D3(BJ)": 1.891}, {"member": "Ti(NMe2)2(OH)2 (Z = OH, hydroxo)", "PBE0-D3(BJ)": 1.886}, {"member": "Ti(NMe2)2(OiPr)2 (Z = OiPr, isopropoxo)", "PBE0-D3(BJ)": 1.899}]}]}